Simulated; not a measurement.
{"title": "Infrared bands before and after a step. Dissociative adsorption, on bare monoclinic HfO₂(-111): MoF₆ dissociates at its bond to F", "sort": "dissociative adsorption", "process": "Steps of this sort occur in chemical vapour and atomic layer deposition. These molecules and this surface are one of many combinations that were calculated for comparison, and need not be a working process.", "notation": "A star marks what is bound to the surface.", "surface": "bare monoclinic HfO₂(-111)", "molecules": ["MoF₆, molybdenum hexafluoride"], "series": [{"series": "on several surfaces: MoF₆ dissociates at its bond to F", "what_changes": "the surface", "here": "bare monoclinic HfO₂(-111)"}, {"series": "on bare monoclinic HfO₂(-111): MF₆ dissociates at its bond to F", "what_changes": "the central atom M", "here": "Mo"}], "method": {"structures": "The slab was cut from the bulk crystal, with 3 trilayers, of which the lowest is held. Its back is bare and relaxed. The cell has r²SCAN+rVV10's own lattice constants. A learned potential (or in a few steps a rule) proposed the step's product, and r²SCAN+rVV10 in our DFT code relaxed it and the surface before the step. Lower forms may exist. The periodic cell is 11.87 by 12.09 Å at 114°, with about 10 Å of vacuum along z. For this record each method relaxed all but the 36 held atoms again, in that same cell, by our quasi-Newton optimiser on VASP's forces, to 0.015 eV/Å unless a doubt says otherwise.", "dft": "Plane-wave PAW DFT in VASP 6.6.1, with a cutoff of 520 eV, the Γ point alone, Gaussian smearing of 0.01 eV, a dipole correction, and no spin unless a note says so. A value is r²SCAN+rVV10's unless it names another method.", "vibrations": "Each method's force constants are from central differences of its forces, at ±0.03 Å, or ±0.015 Å for an H on C, N, O, F or another H. Only the atoms whose positions are listed move: the added and the reacting groups, some other groups whose bond to H the step stretches, shortens or turns, and some of the atoms that hold them. The others are held in place, and atoms that a translation of the slab relates share their constants.", "bands": "A band gathers nearby modes with one assignment, and gives their summed intensity and their mean wavenumber, weighted by the intensities of r²SCAN+rVV10's modes. Another method's modes, and those with every moving H replaced by D, are matched by overlap, and left out where that is poor. Modes under 300 cm⁻¹ aren't given, nor the slab's own, nor most that are dark because like groups move out of phase. A band's coupling is the kinetic energy that the held neighbours would have as free masses, as a share of its own. It's stated from 4%, where the band is less sure, and the band is left out from 8%, or from 30% for a ligand's own motion. Some that are given still lie among the slab's own phonons, and would mix with them.", "assignments": "Our code makes the assignments, by each bond's share of the potential energy and the bends' kinetic energies. Shares are rough for bends, and for bonds in a ring or a bridge, so a name with a share under half is unsure too. “On” lists a group's bonded neighbours, and a dash says nothing of a bond's order. Symmetric and antisymmetric compare a bridge's bonds to like atoms, and otherwise the like bonds of the atom that is named first. A skeletal bend changes the directions of the named atom's bonds to heavy atoms. Its share is scaled down above 1100 cm⁻¹, where such motion is mostly recoil. A force constant is the Cartesian one between the bond's two atoms, along the bond, and not a valence one.", "intensities": "An intensity is the usual double-harmonic one, per mole of cells, for only the named directions of the field. The normal one is from the slope of the whole cell's dipole, so it includes the slab's screening, and is that for a field in the vacuum. The in-plane one sums both directions, from PBEsol's Born charges by perturbation theory, with no dipole correction. These are rough on so few k-points, and what their sum misses zero by is taken off the slab's own heavy atoms."}, "known_errors": ["Against 27 measured bands of groups on oxides and nitrides, mostly as powders or films, r²SCAN+rVV10's wavenumbers (with anharmonicity for stretches of H, and otherwise harmonic) are a median 1.5% off, or 27 cm⁻¹, with 11 too high. 25 are within 6%, and the worst is 9% off. Of 24 differences of 20 cm⁻¹ or more between like bands, 19 have the right sign, and their median error is 60%. 2 more measured bands couldn't be matched with a calculated one. 1 hadn't finished, and couldn't turn the verdict. That missed our marks, which were a median of 2.5%, nine in ten within 6%, four signs in five, and differences to 50%.", "Intensities weren't checked on surfaces. In 21 measured bands of 8 small gases, r²SCAN+rVV10's are a median 18% off, and lie between 0.7 and 1.6 times the measured ones, which are themselves unsure by 10 to 20%.", "On 10 structures, letting one more shell of atoms move moved the bands above 1200 cm⁻¹ by a median of under 0.1% (at most 0.9%), and moved or split the lower ones by a median 0.7% (at most 7.4%). The former's intensities of over 10 km/mol changed by a median of under 1% (at most 87%).", "On 10 structures, a cutoff of 800 eV with finer grids (or on a metal a finer k-mesh and semicore shells) moved the bands above 1200 cm⁻¹ by a median 0.4% (at most 0.9%), and moved or split the lower ones by a median 0.2% (at most 2.1%). The former's intensities of over 10 km/mol changed by a median 3% (at most 25%).", "Wavenumbers are unscaled, and are for this one structure at rest, with its periodic images moving in phase. Overtones, Fermi resonances, line widths, temperature, other conformers and sites, and coupling to groups that are held are all left out."], "after_the_step": {"moving_atoms": "Hf₅MoO₂F₆", "modes_given": "9 of 42", "strongest_left_out_for_their_coupling": ["symmetric Mo–F stretch of F on Hf and Mo", "antisymmetric Hf–F stretch of F on two Hf", "antisymmetric Hf–O stretch of O on three Hf and Mo", "skeletal bend at Mo on five F and two O"], "agreement": "rev-vdW-DF2's wavenumbers lie a mean 3.7% below r²SCAN+rVV10's, and it agrees on the order of 21 of 21 pairs of bands 20 to 200 cm⁻¹ apart. PBEsol's wavenumbers lie a mean 2.5% below r²SCAN+rVV10's, and it agrees on the order of 21 of 21 pairs of bands 20 to 200 cm⁻¹ apart.", "positions_Å": "Hf84 7.79 5.38 11.97; O87 6.61 3.75 12.93; Hf89 7.66 1.92 12.22; Hf91 4.42 3.15 12.49; Hf98 4.93 7.14 12.53; Hf99 10.63 3.45 12.72; O108 6.84 4.91 15.51; Mo109 6.93 3.31 15.10; F110 7.24 1.45 14.20; F111 6.66 6.35 13.49; F112 4.95 3.15 14.53; F113 8.74 3.40 14.06; F114 5.99 2.49 16.46; F115 8.30 2.87 16.27"}, "difference_spectrum": {"about": "r²SCAN+rVV10's harmonic spectrum of the moving groups alone, after the step less before, for a field along the normal, with Gaussian lines 20 cm⁻¹ wide at half height. These are its largest peaks above 950 cm⁻¹ that come from the bands given, each as the km/mol of one line of the same height. A band that only shifts makes a loss beside a gain, though one of the two can be too low or too weak to be listed. Gases aren't included. Nor are any groups that were held, whose intensities can change by as much or more, as an adsorbate screens or turns them.", "peaks": [{"per_cm": 1062, "gain": 7.1, "mostly": "Mo–O stretch of O on Mo"}]}, "notes": ["No bands were calculated before the step, where the reacting site has only bare atoms."], "run_times": ["r²SCAN+rVV10 relaxation in VASP, after a rough warm-up in PBEsol, 2 runs (115 atoms): 1,456 to 8,848 s each on 32 vCPUs (AMD EPYC).", "r²SCAN+rVV10 force constants and dipole derivatives by finite differences in VASP, after a rough warm-up in PBEsol, 4 runs (115 atoms): 9,429 to 15,087 s each on 32 vCPUs (AMD EPYC).", "rev-vdW-DF2 relaxation in VASP, after a rough warm-up in PBEsol, 2 runs (115 atoms): 923 to 16,005 s each on 16 vCPUs (AMD EPYC, Intel Xeon).", "rev-vdW-DF2 force constants and dipole derivatives by finite differences in VASP, after a rough warm-up in PBEsol, 2 runs (115 atoms): 9,847 to 16,572 s each on 16 vCPUs (AMD EPYC, Intel Xeon).", "PBEsol relaxation in VASP, after a rough warm-up in PBEsol, 2 runs (115 atoms): 669 to 7,398 s each on 16 vCPUs (AMD EPYC).", "PBEsol force constants and dipole derivatives by finite differences in VASP, after a rough warm-up in PBEsol, 2 runs (115 atoms): 5,798 to 9,053 s each on 16 vCPUs (AMD EPYC).", "PBEsol Born charges by perturbation theory in VASP, after a rough warm-up in PBEsol (115 atoms): 9,594 s on 16 vCPUs (AMD EPYC)."]}